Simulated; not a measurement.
{"formula": "Sr3AsCl3", "space_group": "Pm-3m", "property": "refractive index and optical absorption", "method": {"name": "r²SCAN+rVV10 by independent particles, moved to HSE06's gap, without excitons, local fields, phonons or spin–orbit coupling", "program": "dft", "known_error": "In our tests on 54 crystals with direct gaps over 1.2 eV, it missed the refractive index measured below the gap by 3% on average, while Abbe numbers were about a quarter too high, and absorption near the edge was often only half the measured."}, "notes": ["The onsets share the error of HSE06's gap. In our tests on 150 semiconductors to which it gave 1 to 4 eV, HSE06 missed the measured gap by 0.3 eV on average, and was up to about 1 eV too narrow in ionic ones.", "The remaining notes are on the crystal's structure and ground state.", "The gap in r²SCAN+rVV10 is typically 20 to 30% too narrow, by our tests."], "caution": "Some of these results are doubtful; see the notes after them.", "values": {"refractive_index_at_long_wavelengths": 2.0, "electronic_permittivity": 4.01, "refractive_index_at_589_nm": 2.19, "abbe_number": null, "onset_of_direct_absorption_at_1_per_μm_eV": 2.42, "onset_above_band_gap_eV": 0.0, "onset_of_direct_absorption_at_10_per_μm_eV": 2.85, "direct_absorption_at_589_nm_per_μm": 0, "efficiency_of_an_ideal_solar_cell_0.5_μm_thick_by_direct_absorption_percent": 13.9}, "structure": {"cell": {"a": 6.053}, "sites": [["Sr", "3c", 0, 0.5, 0.5], ["As", "1b", 0.5, 0.5, 0.5], ["Cl", "3d", 0.5, 0, 0]], "relaxed_in": "r²SCAN+rVV10", "starting_structure": "a calculated one, made by putting other elements into a structure from the Materials Project or the Crystallography Open Database and relaxing it with the learned potential PET-OMat"}, "ground_state": {"method": "r²SCAN+rVV10", "program": "dft", "energy_above_hull_meV_per_atom": 17, "magnetic_order": "none"}, "notes_on_the_results": {"notes": ["Every transition is moved up by 0.49 eV, which makes the least direct gap 2.42 eV, as in HSE06. That is also its band gap.", "The transition across r²SCAN+rVV10's least direct gap, at Γ, is allowed: its Kane energy 2|p|²/m is 1.84 eV, as a mean over polarisations. Several states lie at each end, and the Kane energy is summed over those at one end.", "Up to 9 eV, the mean ε₂, smoothed by 0.1 eV, has peaks of 2.6 at 3.2 eV, 3.0 at 5.6 eV and 4.1 at 7.1 eV.", "The index rises by 0.2749 from 656 to 486 nm, for an Abbe number of 4.3, which doesn't count, since the crystal absorbs at or near those wavelengths.", "Sunlight (AM1.5G) offers 7.3 mA/cm² above the band gap of 2.42 eV, of which a film 500 nm thick on a mirror, with no reflection at its front, absorbs 7.1. With only the radiative loss of a perfect absorber with that gap, a film's efficiency would be 13.9%.", "Spin–orbit coupling, which is left out, narrows the band gap by 0.06 eV, and may move the onsets by as much."]}, "run_times": {"this_property": ["HSE06 single point with band energies (7 atoms, 54 k-points, bands at 1 k-point): 9 s on 16 vCPUs (AMD EPYC).", "r²SCAN+rVV10 single point with independent-particle optics (7 atoms, 5×5×5 k-mesh, 87 bands, k·p interpolation between the k-points): 27 s on 4 vCPUs (Intel Xeon).", "r²SCAN+rVV10 single point with independent-particle optics (7 atoms, 5×5×5 k-mesh, 1 k-point for the optics, 30 empty bands): 15 s on 4 vCPUs (Intel Xeon).", "Together these used 5.2 vCPU-minutes."]}}